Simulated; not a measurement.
{"formula": "MnTa2S6", "space_group": "P-1", "property": "one free layer's structure and bands, and the energy to peel it off the crystal", "method": {"name": "r²SCAN+rVV10, with HSE06 for the gap that is marked so", "program": "dft", "known_error": "Layers with moments or a Hubbard U are all but untested against measurement, and in our tests of r²SCAN+rVV10 on others its exfoliation energies lay within the wide scatter of measurements for three crystals and 35% under the one measurement for a fourth, the gaps of 11 monolayers were on average a fifth narrower than tunnelling spectra give on a substrate (which itself narrows them), and the ionisation energies of three dichalcogenides were within 0.15 eV of the usual values on a substrate, so that with the narrow gaps their affinities came out 0.4 to 0.6 eV too large, while wide-gap BN's ionisation energy was 1.5 eV too small. Those tests were all without HSE06."}, "notes": ["The gap is called direct or indirect in the zone of the layer's magnetic cell.", "Here k is in the reciprocal vectors of the layer's cell.", "The layer's other figures leave out spin–orbit coupling.", "The free layer keeps the order of spins that it has within the crystal, and no other was tried.", "The shortest contact between the crystal's layers is S–S.", "The layer was relaxed with about 14 Å of vacuum between its images, keeping its symmetry, and wasn't tested for distortions or unstable vibrations. Its cell is converged to about 0.3% by its stress, with any steps made between relaxations in fixed cells.", "The space group and the ground state are the bulk crystal's, as are the sizes of the errors in the later notes, though their warnings about the method hold for the layer too.", "The remaining notes are on the crystal's structure and ground state.", "r²SCAN+rVV10 can choose the wrong magnetic order, or give one to a crystal that really has none."], "caution": "Some of these results are doubtful; see the notes after them.", "structure": {"free_layer": {"layer_group_in_its_standard_setting": "p-1", "cell": {"a": 6.896, "b": 9.435, "gamma": 100.03}, "columns": ["element", "x", "y", "height_Å", "moment_within_its_sphere_μB"], "atoms": [["Mn", 0.0, 0.0, 0.0, 4.15], ["Mn", 0.5, 0.0, 0.0, -4.15], ["Ta", 0.3101, 0.315, -0.106, 0.0], ["Ta", 0.8101, 0.315, -0.106, 0.0], ["Ta", 0.1899, 0.685, 0.106, 0.0], ["Ta", 0.6899, 0.685, 0.106, 0.0], ["S", 0.4417, 0.7638, -1.46, -0.04], ["S", 0.9417, 0.7638, -1.46, 0.04], ["S", 0.2782, 0.1151, -1.456, 0.01], ["S", 0.7782, 0.1151, -1.456, -0.01], ["S", 0.1094, 0.4466, -1.381, -0.01], ["S", 0.6094, 0.4466, -1.381, 0.01], ["S", 0.3906, 0.5534, 1.381, 0.01], ["S", 0.8906, 0.5534, 1.381, -0.01], ["S", 0.2218, 0.8849, 1.456, -0.01], ["S", 0.7218, 0.8849, 1.456, 0.01], ["S", 0.0583, 0.2362, 1.46, 0.04], ["S", 0.5583, 0.2362, 1.46, -0.04]], "relaxed_in": "r²SCAN+rVV10"}, "bulk_crystal": {"cell": {"a": 3.447, "b": 7.203, "c": 8.105, "alpha": 75.71, "beta": 77.91, "gamma": 89.57}, "sites": [["Mn", "1a", 0, 0, 0], ["Ta", "2i", 0.3813, 0.675, 0.3079], ["S", "2i", 0.1674, 0.5778, 0.655], ["S", "2i", 0.1711, 0.0982, 0.657], ["S", "2i", 0.4981, 0.7482, 0.0084]], "relaxed_in": "r²SCAN+rVV10", "starting_structure": "a calculated one from the Alexandria database"}}, "values": {"exfoliation_energy_meV_per_Å2": 18.1, "exfoliation_energy_meV_per_atom": 64, "exfoliation_energy_from_a_better_stacking_meV_per_Å2": 20.0, "layer_band_gap_eV": 0.35, "layer_gap_is_direct": false, "layer_least_direct_gap_eV": 0.47, "layer_valence_top_at": "k = (0.5, −0.5)", "layer_conduction_bottom_at": "k = (0, 0.5)", "layer_band_gap_hse06_eV": 1.05, "layer_band_gap_with_spin_orbit_eV": 0.35, "layer_ionisation_energy_eV": 5.83, "layer_electron_affinity_eV": 5.48, "layer_magnetic_order": "antiferromagnetic", "layer_thickness_between_outermost_nuclei_Å": 2.92, "layer_strain_when_freed_percent": {"least": 0.0, "greatest": 0.2}, "layer_spacing_in_the_crystal_Å": 5.96, "shortest_contact_between_layers_Å": 3.6}, "ground_state": {"method": "r²SCAN+rVV10", "program": "dft", "energy_above_hull_meV_per_atom": 31, "magnetic_order": "antiferromagnetic"}, "notes_on_the_results": {"notes": ["By an estimate from runs of rigid layers, the crystal would gain 1.9 meV/Å² by sliding its layers to another stacking.", "Where the edges lie is less sure than the gap, since other valleys may come close.", "In HSE06, by the DFT code, at the same positions and without spin–orbit coupling, the layer's gap is 1.05 eV. The crystal's gap in HSE06 is 0.77 eV.", "In the DFT code's r²SCAN+rVV10, the layer's gap is 0.35 eV with spin–orbit coupling and 0.35 eV without. The run with the coupling was started with the spins along the layer's normal.", "The cell given is the layer's magnetic one, with 2 times the area of its chemical cell.", "The remaining notes are on the crystal's structure and ground state.", "The crystal's relaxation began in space group C2/m with 9 atoms in the primitive cell, and didn't keep that symmetry.", "Calculated moments can open a gap as narrow as this crystal's in one that is really a metal, as r²SCAN's do in TaSe₂, though a real gap may also be wider."]}, "run_times": {"this_property": ["r²SCAN+rVV10 single point, 11 runs (18 atoms, spin-polarised): from 10 s to 18 s (both of those: 140 k-points) on 16 vCPUs (AMD EPYC), summing to 2.6 min.", "r²SCAN+rVV10 relaxation in a fixed cell, 5 runs (18 atoms, 20 k-points, spin-polarised, cell with vacuum): from 20 s (6 steps) to 27 s (8 steps) on 16 vCPUs (AMD EPYC), summing to 1.9 min.", "r²SCAN+rVV10 single point with band energies, 5 runs (18 atoms, spin-polarised, cell with vacuum): from 16 s (12 k-points, bands at 12 k-points) to 53 s (20 k-points, bands at 85 k-points) on 16 vCPUs (AMD EPYC), summing to 3.4 min.", "HSE06 single point with band energies (18 atoms, 6 k-points, bands at 3 k-points, spin-polarised, cell with vacuum): 34 s on 32 vCPUs (AMD EPYC).", "HSE06 single point with band energies, 2 runs (18 atoms, 18 k-points, spin-polarised): 30 s (bands at 3 k-points) and 45 s (bands at 7 k-points) on 16 vCPUs (AMD EPYC).", "PBEsol+U single point (18 atoms, 8 k-points, spin-polarised): 9 s on 4 vCPUs (AMD EPYC).", "HSE06 single point (18 atoms, 18 k-points, spin-polarised): 21 s on 16 vCPUs (AMD EPYC).", "r²SCAN+rVV10+SOC single point with band energies (18 atoms, 12 k-points, bands at 12 k-points, cell with vacuum): 49 s on 16 vCPUs (AMD EPYC).", "Together these used 3.1 vCPU-hours."]}}